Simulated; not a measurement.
{"formula": "ZrO2", "space_group": "P2_1/c", "property": "point defect", "of": {"defect": "Ru on Zr's site"}, "method": {"name": "HSE06 supercell at one k-point, with the atoms relaxed from where r²SCAN left them after a search in PBEsol, and corrected for its size", "program": "VASP 6.6.1, with our DFT code for the band gap and the permittivities, and pydefect 0.10.1 for the correction", "known_error": "Twelve levels of V to Ni in five semiconductors, none an oxide or halide, lay 0.2 eV too near the valence band on average and up to 0.75; those tests had no relaxation in the hybrid and no 4d or 5d guest. This method failed a later check on impurities of many sorts, though it would have passed without the cases in Ge. It missed 11 of 52 measured levels, and we allowed at most a fifth. With each missed one put at a band edge, it was off by 17% of the gap on average, and a guess of mid-gap by 24%. That leaves out 54 more, which it hadn't settled or hadn't been run for. Of the 33 in hosts other than Ge it missed 2, and was off by 9%, against that guess's 24%."}, "notes": ["Charges from +4 to −4 were calculated, in a supercell of 72 atoms whose images lie 9.6 Å apart. There, at one mean-value k-point, away from Γ, VASP relaxed 98 defect structures with PBEsol, and then, with r²SCAN, the best at each charge that the defect held. A relaxation stops, often at its first step in the second functional, once it is predicted to gain under 4 meV more in the first or 8 meV in the second, and that gain is counted. One that runs out of steps may have up to 50 meV left. The size correction (after Kumagai and Oba) uses a static permittivity of 17 to 23 by axis.", "Each charge's spin was chosen at a k-point that splits degenerate levels, and in PBEsol unless another came close there, so a higher one may be the true one. Only the nearest neighbours are listed, so longer bonds may be left out.", "The remaining notes are on the crystal's structure and ground state.", "The gap in r²SCAN is typically 20 to 30% too narrow, by our tests."], "caution": "Some of these results are doubtful; see the notes after them.", "structure": {"cell": {"a": 5.154, "b": 5.225, "c": 5.332, "beta": 99.41}, "sites": [["Zr", "4e", 0.2239, 0.0422, 0.2903], ["O", "4e", 0.0503, 0.7427, 0.5222], ["O", "4e", 0.4313, 0.1674, 0.6551]], "relaxed_in": "r²SCAN", "starting_structure": "a measured one from the Crystallography Open Database"}, "values": {"host_band_gap_eV": 5.26, "stable_charges": [3, 2, 1, 0, -1, -2, -4], "further_charges_may_be_stable": true, "transition_levels": [{"charges": "+3/+2", "above_valence_band_eV": 0.01, "below_conduction_band_eV": 5.25}, {"charges": "+2/+1", "above_valence_band_eV": 0.45, "below_conduction_band_eV": 4.8}, {"charges": "+1/0", "above_valence_band_eV": 2.24, "below_conduction_band_eV": 3.02}, {"charges": "0/-1", "above_valence_band_eV": 2.27, "below_conduction_band_eV": 2.98}, {"charges": "-1/-2", "above_valence_band_eV": 3.91, "below_conduction_band_eV": 1.35}, {"charges": "-2/-4", "above_valence_band_eV": 4.99, "below_conduction_band_eV": 0.27}], "capture_of_a_carrier": {"charge_before": 0, "captures": "electron", "zero_phonon_line_eV": 2.98, "relaxation_energy_eV": 1.37, "mean_phonon_energy_meV": 60, "huang_rhys_factor": 22.9, "classical_barrier_to_nonradiative_capture_eV": 0.47, "emission_peak_if_radiative_eV": 1.61, "emission_width_at_300_K_eV": 0.75}}, "ground_state": {"method": "r²SCAN", "program": "our DFT code", "energy_above_hull_meV_per_atom": 0, "magnetic_order": "none"}, "notes_on_the_results": {"notes": ["VASP then relaxed the perfect cell and nine of the defect's structures in HSE06, on the same lattice. The perfect cell's atoms moved by up to 0.01 Å, which gained 0.03 eV, and the defect's structures were given the same moves beforehand. The valence-band top is the perfect cell's highest level, moved by r²SCAN's step from its k-point to the true top. The gap of 5.26 eV is HSE06's by our DFT code on r²SCAN's structure, plus the 0.05 eV by which relaxing widened it at the cell's k-point.", "With r²SCAN, VASP also ran the states that are stable or nearly so in a larger supercell, of 144 atoms whose images lie 12.5 Å apart, but at a charge of +3, a carrier that was held in the first cell didn't stay localised there. So they all keep the first cell's energies, of which that state's is less sure than usual.", "As the Fermi level rises through the gap, the defect's charge goes from +3 to +2, then +1, then 0, then −1, then −2, then −4. (+3/+2) lies 0.01 eV above the valence-band top and 5.25 eV below the conduction-band bottom. (+2/+1) lies 0.45 eV above the valence-band top and 4.80 eV below the conduction-band bottom. (+1/0) lies 2.24 eV above the valence-band top and 3.02 eV below the conduction-band bottom. (0/−1) lies 2.27 eV above the valence-band top and 2.98 eV below the conduction-band bottom. (−1/−2) lies 3.91 eV above the valence-band top and 1.35 eV below the conduction-band bottom. (−2/−4) lies 4.99 eV above the valence-band top and 0.27 eV below the conduction-band bottom. It takes more than one electron at once, but there the charge −3 lies 0.01 eV higher, so near that a negative U isn't shown.", "Counting from the valence-band top, the study from r²SCAN's energies, in HSE06's gap of 5.21 eV on r²SCAN's structure, has (+4/+3) at 0.05 eV; (+3/+2) at 0.36 eV; (+2/+1) at 0.83 eV; (+1/−1) at 2.52 eV; (−1/−2) at 3.93 eV; (−2/−4) at 4.83 eV.", "At a charge of −2, it has 6 O at 2.04 to 2.35 Å, where Zr had 7 O at 2.05 to 2.27 Å (of which 1 O is now 2.90 Å away), and lies 0.3 Å off the site. At a charge of −1, with one unpaired electron and 90% of the atoms' spin on one Ru, it has 6 O at 2.00 to 2.23 Å, where Zr had 7 O at 2.05 to 2.27 Å (of which 1 O is now 2.70 Å away). At a charge of −4, it has 4 O at 2.03 to 2.11 Å, where Zr had 7 O at 2.05 to 2.27 Å (of which 3 O are now 3.04 to 3.24 Å away), and lies 1.0 Å off the site. At a charge of 0, it has 7 O at 2.01 to 2.17 Å, where Zr had 7 O at 2.05 to 2.27 Å. At a charge of +1, with three unpaired electrons and 78% of the atoms' spin on one Ru, it has 6 O at 1.87 to 2.07 Å, where Zr had 7 O at 2.05 to 2.27 Å (of which 1 O is now 2.81 Å away), and lies 0.3 Å off the site.", "The defect's own relaxation in HSE06 gained 0.29 eV at +4, 0.07 eV at +3, 0.03 eV at +2, 0.02 eV at +1, 0.01 eV at 0, 0.01 eV at −1, 0.02 eV at −2, 0.08 eV at −3 and 0.03 eV at −4.", "At a charge of 0 the defect can capture an electron from the conduction-band bottom, which frees 2.98 eV. The atoms then move, by 3.0 amu^½ Å in mass-weighted distance, and give 1.37 eV to phonons, so the emission peaks at 1.61 eV. Of that relaxation, 0.32 eV is the correction for the cell's size, mostly for the ions' polarisation beyond it. The motion and its forces are only those within the cell. By the forces that set off that motion, the phonons' mean energy is 60 meV, and so the Huang–Rhys factor is 23. That makes the band 0.68 eV wide at half its height in the cold, and 0.75 eV at 300 K. The two states' parabolas cross 0.47 eV up, which is the classical barrier to capture without light. Any error in HSE06's gap passes into these energies. Stiff modes rule the phonons' mean energy, so the Huang–Rhys factor is a lower bound. This isn't the light of a transition within Ru's own d or f shells, which wasn't calculated. In our one test, HSE06 put the emission of C in GaN 0.6 eV too low.", "Where Ru has a partly filled d or f shell, its levels are less sure, since its starting structures and spins come from semilocal functionals, and a hybrid too can misplace such a shell. That near the valence-band top, and at so high a charge, (+3/+2) may not lie in the gap at all, given the error of the correction for the cell's size. That near the conduction-band bottom, and at so high a charge, (−2/−4) may not lie in the gap at all, given the error of the correction for the cell's size.", "The charge 0 is stable by only 0.01 eV, which is within this method's error, so it may not be stable at all. In the study in r²SCAN, the last hole at a charge of +3 is bound hardly more deeply, if at all, than one that traps itself in the perfect crystal, which gains 0.38 eV with its self-interaction avoided. So it may belong or pass to the host, and that charge may not be stable. HSE06 often makes so wide a gap too narrow, by a few tenths of an eV or, in the widest, by over 2 eV, so levels may lie further from one edge or both than is given, and one just inside the true gap may be missed.", "The functionals r²SCAN and HSE06 agree that this defect can turn positive (a donor level) or negative (an acceptor level), but not on its charges: in r²SCAN it is stable at a charge of +4, +3, +2, +1, −1, −2 and −4; in HSE06 at +3, +2, +1, 0, −1, −2 and −4. A level counts here however deep it is, and needn't dope the crystal. Further charges may be stable in each. The defect has no settled list of charges in DD-RSH-CAM. Of the levels that can be compared, (+3/+2) differs most: r²SCAN and HSE06 put it 7% and 0% of the way up their gaps, and differ by 7% of the gap. Levels that aren't settled in DD-RSH-CAM are left out of this comparison, and the functionals may differ more on those. These results aren't independent: each hybrid starts from r²SCAN's structures and spins and tries no other charge, and r²SCAN takes HSE06's band edges.", "Across a series of dopants on Zr's site in this crystal, r²SCAN, HSE06 and DD-RSH-CAM mostly agree on the trend of the levels that all three give as values. Among 13 dopants, 30 pairs of those levels have the same charges and lie at least 5% of the gap apart in some functional, and all three put 29 of these pairs in the same order. That leaves out any level that one of them doesn't settle, on which they may agree less. On whether a dopant can turn positive, negative, both or neither anywhere in the gap, they agree for 10 of the 10 whose stable charges all three give."]}, "run_times": {"this_property": ["Our DFT code, r²SCAN single point (12 atoms, 72 k-points): 8 s on 4 vCPUs (AMD EPYC).", "Our DFT code, HSE06 single point with band energies (12 atoms, 40 k-points, bands at 5 k-points): 29 s on 16 vCPUs (AMD EPYC).", "Our DFT code, r²SCAN single point with band energies (12 atoms, 126 k-points, bands at 4 k-points): 7 s on 4 vCPUs (AMD EPYC).", "Our DFT code, r²SCAN DFPT Γ-point phonons, permittivity and Born charges with their ground state (12 atoms, 72 k-points, further k-points of its own for the field's response): 28 s on 16 vCPUs (Intel Xeon).", "pydefect, finite-size charge corrections, 103 runs: 2 to 3 s each on 4 vCPUs, summing to 4.1 min.", "Its runs, timed or not, include those on the perfect crystal, and the semilocal search for the defect's structures."]}}